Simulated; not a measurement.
{"formula": "Mg2CoRuP2", "space_group": "Ibam", "property": "Bader charges", "method": {"name": "r²SCAN, with Bader's analysis of the density", "program": "our DFT code", "known_error": "In our tests on over 100 crystals, our DFT code's and VASP's mean charges of an element differed by 0.01 e in the median, and by about 0.3 e at most, in perchlorates, where our DFT code's match a calculation with all the electrons."}, "notes": ["A Bader charge is not an oxidation state: in a salt it's usually smaller, and in an alloy it also counts how the atoms share the space.", "Our own script averages the atoms' charges, and gives any maximum of the density on a bond between two like atoms of a non-metal or metalloid to those atoms.", "Electrons between the atoms, as in an electride, count as an atom's unless the density has a maximum there.", "The remaining notes are on the crystal's structure and ground state.", "r²SCAN puts the magnetic metals Cr, Fe and Co too low in energy beside many of their compounds, so one that has been made can seem unstable, most of all where that element is among its competing phases.", "r²SCAN can give a metal moments that are too large, or that the real one lacks, and can choose the wrong order."], "caution": "The crystal's structure or ground state is in some doubt; see the notes after the results.", "structure": {"cell": {"a": 5.448, "b": 11.648, "c": 5.57}, "sites": [["Mg", "8j", 0.2427, 0.1661, 0], ["Co", "4a", 0, 0, 0.25], ["Ru", "4b", 0.5, 0, 0.25], ["P", "8j", 0.2373, 0.891, 0]], "relaxed_in": "r²SCAN", "starting_structure": "a calculated one from the Alexandria database"}, "values": {"mean_charges_e": {"Mg": 1.62, "Co": -0.11, "Ru": -0.54, "P": -1.29}, "mean_basin_volumes_Å3": {"Mg": 6.0, "Co": 12.1, "Ru": 17.3, "P": 23.5}}, "ground_state": {"method": "r²SCAN", "program": "our DFT code", "energy_above_hull_meV_per_atom": 81, "magnetic_order": "antiferromagnetic", "kind_of_order_is_decided_in_this_method": false}, "notes_on_the_results": {"notes": ["The remaining notes are on the crystal's structure and ground state.", "The magnetic order is undecided, since the lowest states are too close to rank with confidence."]}, "run_times": {"this_property": ["Our DFT code, r²SCAN single point with Bader charges (24 atoms, 294 k-points, spin-polarised): 3.3 min on 16 vCPUs (Intel Xeon)."]}}